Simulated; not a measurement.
{"formula": "V2Pd8Zn", "space_group": "C2/m", "property": "electric field gradients and quadrupole couplings", "method": {"name": "r²SCAN", "program": "our DFT code", "known_error": "In our tests on 74 crystals, none a known magnet or with a U, 83 quadrupole couplings lay typically 10% from the measured ones, but small ones can be far off, and in four salts with nearly degenerate d orbitals Fe's Mössbauer splittings were mostly 1.6 to 3 times too large."}, "notes": ["The gradients are for atoms at rest. Vzz is the tensor's principal value of largest size. A coupling is the size of eQVzz/h, for the isotope's tabulated quadrupole moment Q (Stone, IAEA, INDC(NDS)-0833, 2021). A site's number counts its element's sites in the structure's order.", "The gradients are those of the magnetic state, whose order, uneven filling of the orbitals or slight distortion can give a site a gradient or an asymmetry that the structure's symmetry forbids. Where it makes a site's atoms differ, the largest is given. An NQR line leaves out the hyperfine field of that order, which would split it.", "The remaining notes are on the crystal's structure and ground state.", "r²SCAN can give a metal moments that are too large, or that the real one lacks, and can choose the wrong order."], "caution": "Some of these results are doubtful; see the notes after them.", "structure": {"cell": {"a": 13.846, "b": 3.926, "c": 6.105, "beta": 104.96}, "sites": [["V", "4i", 0.2749, 0, 0.3529], ["Pd", "4i", 0.0975, 0, 0.4605], ["Pd", "4i", 0.1797, 0, 0.9178], ["Pd", "4i", 0.3553, 0, 0.8001], ["Pd", "4i", 0.4556, 0, 0.2671], ["Zn", "2a", 0, 0, 0]], "relaxed_in": "r²SCAN", "starting_structure": "a calculated one from the Alexandria database"}, "values": {"sites": {"V": {"Vzz_1e21_V_per_m2": 1.14, "asymmetry": 0.97, "isotope": "51V", "quadrupole_coupling_size_MHz": 1.44, "highest_NQR_line_MHz": 0.277}, "Pd1": {"Vzz_1e21_V_per_m2": 3.46, "asymmetry": 0.44, "isotope": "105Pd", "quadrupole_coupling_size_MHz": 55.3, "highest_NQR_line_MHz": 16.0}, "Pd2": {"Vzz_1e21_V_per_m2": 3.77, "asymmetry": 0.26, "isotope": "105Pd", "quadrupole_coupling_size_MHz": 60.2, "highest_NQR_line_MHz": 17.8}, "Pd3": {"Vzz_1e21_V_per_m2": -5.83, "asymmetry": 0.73, "isotope": "105Pd", "quadrupole_coupling_size_MHz": 93.1, "highest_NQR_line_MHz": 25.8}, "Pd4": {"Vzz_1e21_V_per_m2": 4.08, "asymmetry": 0.2, "isotope": "105Pd", "quadrupole_coupling_size_MHz": 65.2, "highest_NQR_line_MHz": 19.4}, "Zn": {"Vzz_1e21_V_per_m2": -1.88, "asymmetry": 0.01, "isotope": "67Zn", "quadrupole_coupling_size_MHz": 5.54, "highest_NQR_line_MHz": 1.66}}}, "ground_state": {"method": "r²SCAN", "program": "our DFT code", "energy_above_hull_meV_per_atom": 41, "magnetic_order": "antiferromagnetic"}, "notes_on_the_results": {"notes": ["By Löwdin's projections, V's d orbitals hold 3.70 electrons, and dxy + dx²−y² − (dxz + dyz)/2 − dz² is +0.03, with z along the axis of Vzz. These counts move charge from anions to cations, so they compare only between sites with like neighbours, and to about 0.03 electron. A positive imbalance makes Vzz more positive, but uneven p orbitals, which aren't counted, often outweigh it.", "The gradient at Pd1, Pd2, Pd3 and Pd4 is what is left of large parts that cancel. In our repeats of gradients over 0.3 × 10²¹ V/m² that passed our other checks, our DFT code's and VASP's sizes differed by over a quarter at 3 of 36 sites of Pd and 12 of 55 of Pt.", "At Pd1, Pd2, Pd3, Pd4 and Zn, a coarser mesh of k-points may change the gradient by up to a quarter, or by 0.04 × 10²¹ V/m² where it is small.", "Where the asymmetry is near 1, Vzz's sign and axis say little."]}, "run_times": {"this_property": ["Our DFT code, r²SCAN single point with electric field gradients, 2 runs (22 atoms, spin-polarised): 1.9 min (320 k-points) and 2.7 min (640 k-points) on 16 vCPUs (AMD EPYC).", "Our DFT code, r²SCAN single point (22 atoms, 320 k-points, spin-polarised): 2.1 min on 16 vCPUs (AMD EPYC).", "Together these used 1.8 vCPU-hours."]}}